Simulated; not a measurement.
{"formula": "K3SmAs2S8", "space_group": "C2/c", "property": "relaxed structure and ground state", "method": {"name": "RPBE", "program": "our DFT code", "in_general": "The crystal is relaxed with density functional theory in our DFT code, a plane-wave PAW code, using RPBE, a GGA functional, with spin. DFT starts from a learned potential's guess (PET-MAD or PET-OMat) where that lies near the starting structure, and from the starting structure too where the guess goes far. A few collinear magnetic orders are tried wherever a moment survives, and the relaxation keeps the starting symmetry unless such an order lowers it. All this is at 0 K, for perfectly ordered crystals, without zero-point energy, spin–orbit coupling, a Hubbard U or long-range dispersion forces.", "caveats": ["Sm's empty 4f level may really lie below the conduction band, and narrow the gap.", "Holding 4f in the core can leave false steps in formation energy against La and Lu, which keep it in the valence. We haven't measured them in RPBE. A frozen 4f shell overstates the lanthanides' contraction. In our r²SCAN tests against measured cells, insulators' volumes were typically 2% too large with Pr or Nd and 1 to 2% too small with Dy to Tm, against 0.5% too large with Y, La or Lu.", "Our PAW files hold the 4f electrons of Sm in the core, as those of a trivalent ion, so its 4f moments and levels are left out unless a method treats that shell by name."]}, "notes": ["Sm is calculated as trivalent, with its 4f electrons held in the core, so their moment and levels are left out. Its PAW file is pslibrary's, regenerated by Quantum ESPRESSO 7.5's atomic code with an added f projector that was set by agreement with VASP.", "Holding 4f in the core can leave false steps in formation energy against La and Lu, which keep it in the valence. We haven't measured them in RPBE. A frozen 4f shell overstates the lanthanides' contraction. In our r²SCAN tests against measured cells, insulators' volumes were typically 2% too large with Pr or Nd and 1 to 2% too small with Dy to Tm, against 0.5% too large with Y, La or Lu. Sm's empty 4f level may really lie below the conduction band, and narrow the gap."], "structure": {"cell": {"a": 10.859, "b": 20.173, "c": 9.42, "beta": 118.81}, "sites": [["K", "4a", 0, 0, 0], ["K", "4e", 0, 0.2502, 0.25], ["K", "4e", 0, 0.5003, 0.25], ["Sm", "4e", 0, 0.7436, 0.25], ["As", "8f", 0.2181, 0.3716, 0.0999], ["S", "8f", 0.0105, 0.352, 0.5289], ["S", "8f", 0.182, 0.1803, 0.6645], ["S", "8f", 0.2013, 0.1742, 0.0515], ["S", "8f", 0.2478, 0.022, 0.8725]], "relaxed_in": "RPBE", "starting_structure": "a measured one from the Crystallography Open Database", "before_relaxation": {"space_group": "C2/c", "cell": {"a": 10.374, "b": 18.823, "c": 8.848, "beta": 117.01}, "sites": [["K", "4a", 0, 0, 0], ["K", "4e", 0, 0.2362, 0.25], ["K", "4e", 0, 0.495, 0.25], ["Sm", "4e", 0, 0.743, 0.25], ["As", "8f", 0.218, 0.3769, 0.104], ["S", "8f", 0.0129, 0.3562, 0.5177], ["S", "8f", 0.1835, 0.1768, 0.6524], ["S", "8f", 0.2008, 0.1718, 0.0593], ["S", "8f", 0.2461, 0.0115, 0.8716]]}}, "values": {"volume_Å3_per_atom": 32.29, "density_g_per_cm3": 2.48, "formation_energy_eV_per_atom": -0.885, "band_gap_eV": 1.81, "least_direct_gap_eV": 1.93, "magnetic_order_without_4f_moments": "none"}, "measured": ["Measured at 220 K: a = 10.374 Å, b = 18.823 Å, c = 8.848 Å and β = 117.01° (Wu et al., Inorganic Chemistry, 2006; COD 4332844). The relaxed volume is 17.5% larger. In the measured cell, the relaxed fractional coordinates put every atom within 0.27 Å of its measured place. One Sm atom's 8 nearest S in the measured crystal lie at a mean of 2.95 Å, and in the relaxed one the same atoms lie at a mean of 3.02 Å. Either the calculation or the measurement may be at fault, since published coordinates are often much less sure than the cell."], "notes_on_the_results": {"notes": ["Relaxed K₃SmAs₂S₈: space group C2/c, 28 atoms in the primitive cell, 32.29 Å³ per atom, 2.48 g/cm³", "Neighbours: K1 has 4 S (2 at 3.26 and 2 at 3.46 Å) [KS₄ square; 4 more S at 4.04 to 4.07 Å]. K2 has 8 S at 3.29 to 3.82 Å. K3 has 8 S at 3.31 to 3.95 Å [distorted KS₈ cube; 2 more S at 4.52 Å]. Sm has 8 S at 2.88 to 3.18 Å. As has 4 S (1 at 2.17, 1 at 2.20 and 2 at 2.21 Å) [AsS₄ tetrahedron, angles 105 to 113°]. S1 has 1 As at 2.21 Å, 1 Sm at 2.88 Å and 3 K (1 at 3.29, 1 at 3.67 and 1 at 3.95 Å). S2 has 1 As at 2.21 Å, 1 Sm at 2.91 Å and 2 K at 3.44 and 3.70 Å. S3 has 1 As at 2.20 Å, 2 Sm at 3.10 and 3.18 Å and 1 K at 3.82 Å. S4 has 1 As at 2.17 Å and 4 K at 3.26 to 3.48 Å. The shortest K–As distance is 3.95 Å.", "DFT ends in this structure both from the starting structure and from a learned potential's guess.", "Formation energy: −0.885 eV per atom, from bcc K (space group Im-3m), rhombohedral Sm (space group R-3m), grey As (space group R-3m) and orthorhombic S₈ (space group Fddd).", "Magnetism: no moments survive from a start with parallel spins. Sm's 4f moment is left out, since its 4f electrons are held in the core.", "Band gap (RPBE): 1.81 eV, indirect, from the zone-boundary point k = (0, 1, 0) to Γ. The least direct gap is 1.93 eV, at Γ. Here k is in the reciprocal axes of the conventional cell."]}, "run_times": {"this_calculation": ["The learned potential PET-OMat, first guess at the structure, which DFT may not use (28 atoms): 13 s on 4 vCPUs (AMD EPYC).", "Our DFT code, RPBE single point, 2 runs (28 atoms, 16 k-points, spin-polarised): 85 to 87 s each on 4 vCPUs (AMD EPYC).", "Our DFT code, RPBE single point (28 atoms, 48 k-points): 10 s on 16 vCPUs (AMD EPYC).", "Our DFT code, RPBE relaxation, 2 runs (28 atoms): 42 s (16 k-points, 10 steps) and 62 s (12 k-points, 7 steps) on 16 vCPUs.", "Our DFT code, RPBE relaxation (28 atoms, 6 k-points, 2 steps): 24 s on 4 vCPUs (AMD EPYC).", "Our DFT code, RPBE single point with band energies, 2 runs (28 atoms, 16 k-points): 10 s (bands at 20 k-points) and 15 s (bands at 48 k-points) on 16 vCPUs (AMD EPYC).", "Together these used 51 vCPU-minutes."]}}